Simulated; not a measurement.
{"formula": "Tl3BiSb2Te6", "space_group": "C2/m", "property": "Bader charges", "method": {"name": "r²SCAN+rVV10, with Bader's analysis of the density", "program": "our DFT code", "known_error": "In our tests on over 100 crystals, our DFT code's and VASP's mean charges of an element differed by 0.01 e in the median, and by about 0.3 e at most, in perchlorates, where our DFT code's match a calculation with all the electrons."}, "notes": ["A Bader charge is not an oxidation state: in a salt it's usually smaller, and in an alloy it also counts how the atoms share the space.", "Our own script averages the atoms' charges, and gives any maximum of the density on a bond between two like atoms of a non-metal or metalloid to those atoms.", "The values leave out spin–orbit coupling.", "The remaining notes are on the crystal's structure and ground state.", "The ground state's two gaps alone don't show whether spin–orbit coupling has inverted the bands.", "Without spin–orbit coupling, the gap in r²SCAN+rVV10 of a compound of Pb, Bi or Po can be far wider than the real one, as it is in PbTe and Bi₂Te₃.", "With spin–orbit coupling a gap in r²SCAN+rVV10 is usually too narrow, unless the bands are inverted, so it needn't be nearer the real one than the gap without."], "values": {"mean_charges_e": {"Tl": 0.43, "Bi": 0.81, "Sb": 0.66, "Te": -0.57}, "mean_basin_volumes_Å3": {"Tl": 31.3, "Bi": 27.0, "Sb": 25.8, "Te": 38.8}}, "structure": {"cell": {"a": 7.736, "b": 13.395, "c": 8.231, "beta": 108.23}, "sites": [["Tl", "2a", 0, 0, 0], ["Tl", "4g", 0, 0.3366, 0], ["Bi", "2d", 0, 0.5, 0.5], ["Sb", "4h", 0, 0.1671, 0.5], ["Te", "4i", 0.2342, 0, 0.7206], ["Te", "8j", 0.244, 0.3305, 0.7233]], "relaxed_in": "r²SCAN+rVV10", "starting_structure": "a calculated one from the Alexandria database"}, "ground_state": {"method": "r²SCAN+rVV10", "program": "our DFT code", "energy_above_hull_meV_per_atom": 1, "magnetic_order": "none"}, "run_times": {"this_property": ["Our DFT code, r²SCAN+rVV10 single point with Bader charges (12 atoms, 100 k-points): 14 s on 16 vCPUs (AMD EPYC)."]}}